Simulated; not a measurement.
{"formula": "Sr6CeO8", "space_group": "Fm-3m", "property": "magnetic ground state among collinear orders", "method": {"name": "r²SCAN", "program": "dft", "known_error": "On compounds of Ce, Yb and the actinides in our tests, it told rightly whether a magnet has a net moment or is an antiferromagnet in 29 of 41, and gave moments to 30 of 43 that have no magnetic order."}, "notes": ["The gap in r²SCAN is typically 20 to 30% too narrow, by our tests."], "structure": {"cell": {"a": 10.28}, "sites": [["Sr", "24d", 0, 0.25, 0.25], ["Ce", "4a", 0, 0, 0], ["O", "8c", 0.25, 0.25, 0.25], ["O", "24e", 0.22, 0, 0]], "relaxed_in": "r²SCAN", "starting_structure": "a calculated one from the Alexandria database"}, "values": {"magnetic_order": "none", "kind_of_order_is_decided_in_this_method": true, "net_moment_μB_per_formula_unit": 0.0}, "ground_state": {"method": "r²SCAN", "program": "dft", "energy_above_hull_meV_per_atom": 37}, "notes_on_the_results": {"notes": ["No moments survive from a start with parallel spins."]}}